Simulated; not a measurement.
{"title": "The resistivity that dilute Hf adds to Al", "method": "Plane-wave PAW DFT in our DFT code, at 570 eV with a Fermi–Dirac smearing of 0.1 eV. In a small cell of 64 sites, r²SCAN relaxed each defect from one or more shaken starts with no symmetry, and the lowest end was searched for lower electronic and magnetic states in each functional but LAK, which is run without spin, and only where r²SCAN finds no moment. A moment that gains under 0.01 eV is dropped. That form, and up to two within 0.2 eV of it, were then relaxed with their symmetry held in a large cell of 216 sites at the crystal's own lattice, which chose between them. The resistivity is that of a lone defect in the infinite metal, to all orders in the large cell's self-consistent potential (on 4×4×4 k-points), and is averaged over its equivalent sites and orientations. One at.% is one defect for each 100 of the crystal's atoms. PBEsol, RPBE and LAK take the same structure, scaled to their own volume of the crystal. It's the cold, dilute limit, with no phonons, clusters or Kondo effect, and with no spin–orbit coupling unless that is named.", "our tests": "In our r²SCAN tests on about ten symmetric defects in six good metals, a denser mesh or a smearing of 0.04 eV changed the resistivity by at most 2%, and a cell of half the size by at most 4% (or 5% for one very weak scatterer). On 28 impurities' places, about twice as many fresh starts of the same kinds found nothing lower by more than about 0.01 eV, but other kinds of start often did. The functionals' spread is no bound on the error. Where H, B, C, N, O, F, P, S, Cl or Ar stands for a host atom, it was also searched from farther off that site. That found a lower form or pair at about one site in five, as their records say. Other guests had that search only in a few roomy hosts. About 600 of the searched sites also had a wider search in VASP, which led to a still lower form or pair at about 4% of them, so some of the rest probably have one too.", "lab check": "This method passed its lab check on elemental metals. The main method differed from the measured residual resistivities of 67 solutes and vacancies, in 12 elemental metals, by 30% on average, where our limit for passing is 35%. The 6 vacancies were off by a factor of 1.6 on average (5 too high), and the 12 solutes in cobalt by a factor of 1.6 on average (11 too low). The worst was a magnetic solute, too low by a factor of 4.9 in r²SCAN, but within a quarter in three other functionals. The main method differed from 6 less certain values, among them Ru's only two, by a factor of 2.3 on average. We found no measurement for Rh, Ir or a compound.", "host": {"formula": "Al", "structure": "fcc", "space group": "Fm-3m (225)", "a, b and c in r²SCAN, Å": [3.995, 3.995, 3.995]}, "defects": [{"defect": "Hf on the Al site", "the added resistivity in the dilute limit, in µΩ·cm per at.%, as a mean over directions": {"r²SCAN": 6.09, "PBEsol": 5.49, "RPBE": 5.28, "LAK": 6.17}, "the methods' range, as % of their mean": 15, "that resistivity from the small cell, in r²SCAN": {"relaxed": 6.06, "with the host's atoms left on their sites": 6.17, "relaxed, with spin–orbit coupling": 6.04}, "the relaxed defect, in r²SCAN": {"nearest atoms' distances from it, Å (and those of their sites in the perfect crystal)": ["12 Al at 2.86 (2.83)"], "largest move of a host atom, Å": 0.03, "swelling of the crystal at a fixed number of sites, Å³, from the stress": 8.2}, "search": {"starts": 1}}], "series": ["The resistivity of Hf in place of an atom in conductors for wiring", "The resistivity of foreign atoms on the Al site of Al"], "structures, in r²SCAN": {"crystal": {"primitive vectors, Å": [[0.0, 1.9977, 1.9977], [1.9977, 0.0, 1.9977], [1.9977, 1.9977, 0.0]], "atoms, Å": ["Al 0 0 0"], "supercell, in primitive vectors": [[6, 0, 0], [0, 6, 0], [0, 0, 6]]}, "Hf on the Al site": {"place in the crystal, Å": [0.0, 0.0, 0.0], "nearest atoms, from there": ["Hf 0 0 0", "Al 2.019 2.019 0", "Al -2.019 -2.019 0", "Al 2.019 0 2.019", "Al 0 -2.019 2.019", "Al -2.019 0 -2.019", "Al 0 2.019 -2.019", "Al 0 2.019 2.019", "Al -2.019 0 2.019", "Al -2.019 2.019 0", "Al 0 -2.019 -2.019", "Al 2.019 0 -2.019", "Al 2.019 -2.019 0", "Al 0 0 4.016", "Al 0 4.016 0", "Al -4.016 0 0", "Al 4.016 0 0", "Al 0 -4.016 0", "Al 0 0 -4.016"]}}, "run_times": ["r²SCAN relaxation of the perfect crystal in our DFT code (1 atoms): 3 s on 8 vCPUs (AMD EPYC).", "r²SCAN relaxations from several starts, without symmetry, in our DFT code (64 atoms): 291 s on 16 vCPUs (AMD EPYC 9755).", "r²SCAN search for lower electronic states in our DFT code (64 atoms): 84 s on 16 vCPUs (Intel Xeon 6975P-C).", "PBEsol stresses of the perfect crystal, for its volume, in our DFT code (1 atoms): 5 s on 8 vCPUs (AMD EPYC).", "PBEsol search for lower electronic states in our DFT code (64 atoms): 52 s on 16 vCPUs (Intel Xeon 6975P-C).", "RPBE stresses of the perfect crystal, for its volume, in our DFT code (1 atoms): 6 s on 8 vCPUs (AMD EPYC).", "RPBE search for lower electronic states in our DFT code (64 atoms): 32 s on 16 vCPUs (AMD EPYC).", "r²SCAN relaxation in our DFT code (216 atoms): 65 s on 16 vCPUs (Intel Xeon).", "r²SCAN residual resistivity in our DFT code, 3 runs (64 to 216 atoms): 22 to 337 s each on 16 vCPUs (AMD EPYC, Intel Xeon, Intel Xeon 6975P-C).", "PBEsol residual resistivity in our DFT code (216 atoms): 216 s on 16 vCPUs (Intel Xeon).", "RPBE residual resistivity in our DFT code (216 atoms): 218 s on 16 vCPUs (Intel Xeon).", "LAK stresses of the perfect crystal, for its volume, in our DFT code (1 atoms): 6 s on 8 vCPUs (AMD EPYC).", "LAK residual resistivity in our DFT code (216 atoms): 393 s on 16 vCPUs (Intel Xeon Platinum 8488C).", "r²SCAN+SOC residual resistivity in our DFT code (64 atoms): 255 s on 16 vCPUs (Intel Xeon).", "r²SCAN single point on the perfect supercell in our DFT code, 2 runs (64 to 216 atoms): 6 to 13 s each on 16 vCPUs (AMD EPYC).", "PBEsol single point on the perfect supercell in our DFT code (216 atoms): 13 s on 16 vCPUs (AMD EPYC).", "RPBE single point on the perfect supercell in our DFT code (216 atoms): 14 s on 16 vCPUs (AMD EPYC).", "r²SCAN stresses of the perfect crystal, for its volume, in our DFT code (1 atoms): 4 s on 8 vCPUs (AMD EPYC)."]}